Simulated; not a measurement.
{"formula": "CaYTi2O6", "space_group": "Pc", "property": "band gap", "method": {"name": "HSE06, without phonons or spin–orbit coupling", "program": "dft", "known_error": "In our tests on seven magnetic oxides of Ti or V, HSE06's gap was 0.9 to 2.2 eV wider than the measured one."}, "notes": ["The least direct gap is taken within one spin.", "HSE06's band edges were sought on its k-mesh, at points where the ground state's bands lie at or near their edges, and where its own levels pointed to a narrower gap. So a place that symmetry doesn't fix is usually taken from those bands, and is only rough.", "HSE06 can hold up moments and open a false gap in a compound that is really a metal, as many with one d electron or a mixed valence are.", "Coordinates of k are in the reciprocal axes of the conventional cell.", "The remaining notes are on the crystal's structure and ground state.", "r²SCAN+U can choose the wrong magnetic order, or give one to a crystal that really has none.", "A U can give moments to a compound with one d electron that really has none, as it does the metal SrVO₃, and VO₂, whose ions really pair.", "With a U, an order of the d orbitals can distort a crystal far more than it really does."], "values": {"band_gap_eV": 1.23, "gap_type": "indirect", "valence_top_at": "zone-boundary point k = (0.5, 0, 0)", "conduction_bottom_at": "Γ", "least_direct_gap_eV": 1.52, "least_direct_gap_at": "near k = (0.02, 0, 0.25)", "sizes_of_the_largest_moments_within_atomic_spheres_μB": {"Ti": 0.63}}, "structure": {"cell": {"a": 5.351, "b": 5.531, "c": 9.344, "beta": 124.41}, "sites": [["Ca", "2a", 0, 0.1986, 0], ["Y", "2a", 0.4732, 0.3139, 0.4991], ["Ti", "2a", 0.2382, 0.2454, 0.7498], ["Ti", "2a", 0.7368, 0.2457, 0.2486], ["O", "2a", 0.1107, 0.0489, 0.3051], ["O", "2a", 0.3872, 0.4652, 0.1973], ["O", "2a", 0.4917, 0.0532, 0.6948], ["O", "2a", 0.5712, 0.2847, 0.9922], ["O", "2a", 0.8877, 0.2179, 0.506], ["O", "2a", 0.9934, 0.4589, 0.7978]], "relaxed_in": "r²SCAN+U (U = 1.4 eV on Ti)", "starting_structure": "a calculated one from the Materials Project"}, "ground_state": {"method": "r²SCAN+U", "program": "dft", "energy_above_hull_meV_per_atom": 1, "band_gap_eV": 0.5, "magnetic_order": "ferromagnetic"}, "notes_on_the_results": {"notes": ["Both edges belong to the majority spin.", "The remaining notes are on the crystal's structure and ground state.", "The crystal's relaxation began in space group Pmn2_1 with 20 atoms in the primitive cell, and didn't keep that symmetry."]}, "run_times": {"this_property": ["HSE06 single point with band energies (20 atoms, 36 k-points, bands at 10 k-points, spin-polarised): 1.7 min on 16 vCPUs (AMD EPYC)."]}}